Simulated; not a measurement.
{"formula": "Zr2GaSi", "space_group": "P2_1/m", "property": "electric field gradients and quadrupole couplings", "method": {"name": "r²SCAN", "program": "dft", "known_error": "In our tests on 74 crystals, 83 quadrupole couplings of various elements lay typically 10% from the measured ones, and within 25% four times in five, though small ones can be far off."}, "notes": ["The gradients are for atoms at rest. Vzz is the tensor's principal value of largest size. A coupling is the size of eQVzz/h, for the isotope's tabulated quadrupole moment Q (Stone, IAEA, INDC(NDS)-0833, 2021). A site's number counts its element's sites in the structure's order."], "caution": "Some of these results are doubtful; see the notes after them.", "structure": {"cell": {"a": 5.399, "b": 3.798, "c": 7.659, "beta": 110.11}, "sites": [["Zr", "2e", 0.2047, 0.25, 0.424], ["Zr", "2e", 0.7231, 0.25, 0.9322], ["Ga", "2e", 0.6232, 0.25, 0.2907], ["Si", "2e", 0.1335, 0.25, 0.7909]], "relaxed_in": "r²SCAN", "starting_structure": "a calculated one from the Alexandria database"}, "values": {"sites": {"Zr1": {"Vzz_1e21_V_per_m2": -1.79, "asymmetry": 0.95, "isotope": "91Zr", "quadrupole_coupling_size_MHz": 7.63, "highest_NQR_line_MHz": 2.03}, "Zr2": {"Vzz_1e21_V_per_m2": 1.15, "asymmetry": 0.06, "isotope": "91Zr", "quadrupole_coupling_size_MHz": 4.91, "highest_NQR_line_MHz": 1.47}, "Ga": {"Vzz_1e21_V_per_m2": -3.22, "asymmetry": 0.89, "Vzz_axis": "at 86° to its shortest bond (to Si)", "isotope": "69Ga", "quadrupole_coupling_size_MHz": 13.3, "highest_NQR_line_MHz": 7.47}, "Si": {"Vzz_1e21_V_per_m2": -1.49, "asymmetry": 0.15}}}, "ground_state": {"method": "r²SCAN", "program": "dft", "energy_above_hull_meV_per_atom": 0, "magnetic_order": "none"}, "notes_on_the_results": {"notes": ["By Löwdin's projections, Ga's p orbital along the axis of Vzz holds 0.93 electrons, and the two across it 0.81 each on average. These counts move charge from anions to cations, so they compare only between sites with like neighbours, and to about 0.03 electron. In our tests an imbalance of under 0.2 electron followed the gradient poorly.", "At Zr1, Zr2 and Si, a coarser mesh of k-points may change the gradient by up to a quarter, or by 0.04 × 10²¹ V/m² where it is small.", "Where the asymmetry is near 1, Vzz's sign and axis say little."]}, "run_times": {"this_property": ["r²SCAN single point with electric field gradients, 2 runs (8 atoms): 18 s (1,296 k-points) and 30 s (2,736 k-points) on 16 vCPUs (AMD EPYC).", "r²SCAN single point (8 atoms, 630 k-points): 12 s on 16 vCPUs (AMD EPYC).", "Together these used 16 vCPU-minutes."]}}